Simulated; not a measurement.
{"material": "amorphous SiO₂/largely crystalline HfO₂ with an oxide layer of 75% Sm and 25% Rb", "family": "dipole layers between amorphous silica and largely crystalline hafnia", "design": {"dopant": "Rb", "codopant": "Sm", "share": 75}, "added_cations_1e14_per_cm2": {"Rb": 1.81, "Sm": 5.44}, "method": "Learned potentials made this structure. NEP89 quenched the two films, and PET-MAD relaxed them, and then, with every mass set to 25 u, melted the middle of the stack at 5000 K, held it at 3200 K for 4.5 ps, cooled it to 1400 K in 9 ps and then to 100 K, and relaxed it. r²SCAN in our DFT code at 500 eV (PAW, Γ point, dipole correction) then relaxed it for up to 12 steps, towards 0.12 eV/Å. Atoms tagged 0 stayed where the potentials put them, and those tagged 2 moved as one body. The undoped stacks' and crystalline oxides' values were calculated beforehand in our DFT code, with the same PAW files. A threshold shift is the vacuum step of a blank, which is the same stack with a layer of HfO₂, less this stack's. The learned potential is poor for open 4f shells, so it melted Y in place of Sm, and only the DFT relaxation tells the two apart. There Sm is trivalent, with its 4f electrons held in the core, so their levels are left out of the gap.", "check_against_measurements": "This method missed its check: for six elements, differences between mean shifts were 0.32 V off, where 0.25 was allowed and predicting no change gives 0.44. That supports a large change's direction, and not its size. The other quantities are unchecked. No measured shift was compared for Rb. No measured shift was compared for Sm.", "limits": "There is no silicon channel, gate metal or fixed charge, and the layer was put at the interface by hand. The potentials have no explicit long-range electrostatics. PET-MAD's energies favour large dipoles more than r²SCAN's do, so it probably exaggerates differences between layers. The slab's free faces can set its gap. The melt's height is fixed by an assumed volume for each oxide, which the added thickness mostly repeats.", "note": "This is one small glass. Its step scatters from glass to glass by 0.6 to 1.2 V, depending on the layer, so only the mean of many is a prediction. A state's shares are as our DFT code divides it among the atoms, and another division would give other shares.", "caution": "Some of these results are doubtful; see the notes after them.", "zero_of_the_shifts": "The blank only adds HfO₂ to HfO₂, which should shift nothing, yet its vacuum step lies 0.26 ± 0.05 V from that of the stack with no layer, for an unknown cause. So the zero of these shifts is unsure by about that much, and those from the blank were mostly more negative than the measured ones.", "threshold_shift_of_all_cells_V": {"mean": -0.799, "standard_error": 0.088, "cells": 126, "mean_from_the_stack_with_no_layer": -0.53}, "r2SCAN": {"vacuum_step_hafnia_less_silica_eV": -0.054, "slab_gap_eV": 3.528, "highest_filled_state_shares": {"O": 0.96, "Si": 0.0, "Hf": 0.01, "Sm": 0.03, "Rb": 0.0}, "lowest_empty_state_shares": {"O": 0.65, "Si": 0.33, "Hf": 0.0, "Sm": 0.01, "Rb": 0.01}, "threshold_shift_V": -1.737, "largest_force_left_eV_per_angstrom": 0.081, "dopants": {"Rb": {"effective_coordination_number": 4.96, "oxygen_bond_angstrom": 2.87, "share_of_its_oxygens_on_Si": 0.9, "share_of_its_oxygens_on_Hf": 0.1}, "Sm": {"effective_coordination_number": 5.69, "oxygen_bond_angstrom": 2.312, "share_of_its_oxygens_on_Si": 0.45, "share_of_its_oxygens_on_Hf": 0.72}}, "Si_O_Si_bridges": 41, "oxygens_on_one_Si": 14, "O_O_bonds": 0}, "structure_from_the_learned_potentials": {"cell_angstrom": [10.5, 10.5, 29.0], "elements": "O O Si O Si O Si O O O O Si O Si O O Si O O O O O O Si O O O O Si O O O Si Si Si O O Si O O Si O Si O O Si Si O O Si O Si Si O Si Si O O O O O O O O O O O Si O O Si Si Hf O O Hf O Hf Hf O O O O O O Hf O Hf O O O O O Hf Hf O Hf Hf O O Hf Hf O O Hf Hf Hf O O Hf O Hf O O O O O O Hf Hf O O O Hf O Hf O O O O O O O O O O O O Hf O O O Hf Hf Sm O Sm Rb O O O Sm Rb O Sm Sm Sm O O O O O", "tags": "111000110001001010101111110011110111101001001100010100001011100110110101222222112212222211212222122111211211212111222212121211211121111121121121111111111111111111", "positions_angstrom": [[7.741, 2.904, 10.27], [1.173, 6.464, 20.301], [0.556, 6.17, 10.664], [10.055, 2.446, 8.818], [4.059, 4.326, 5.868], [10.076, 6.903, 7.66], [2.739, 8.024, 16.894], [4.887, 5.771, 16.502], [9.13, 8.247, 5.782], [6.52, 6.773, 7.623], [8.006, 0.011, 5.714], [4.863, 9.081, 10.69], [5.602, 4.932, 5.802], [1.937, 6.441, 5.56], [1.183, 7.3, 9.61], [5.473, 0.71, 6.451], [6.918, 3.571, 11.585], [7.048, 4.171, 7.855], [7.597, 7.611, 12.298], [9.766, 10.467, 7.566], [9.017, 0.371, 10.014], [5.425, 8.052, 9.566], [6.636, 9.732, 13.647], [5.013, 1.523, 10.797], [5.282, 2.409, 9.369], [9.508, 6.411, 11.078], [3.003, 5.303, 5.022], [2.064, 6.485, 7.186], [9.947, 0.11, 11.318], [7.6, 4.202, 12.832], [1.303, 3.41, 7.351], [5.026, 1.435, 16.435], [3.913, 1.186, 6.295], [8.698, 7.79, 11.139], [6.573, 3.494, 9.267], [5.072, 8.304, 12.107], [1.511, 7.892, 15.874], [9.46, 9.825, 6.076], [6.14, 4.601, 10.457], [7.665, 1.368, 7.908], [1.809, 9.397, 5.818], [8.045, 7.965, 9.671], [6.841, 5.403, 6.8], [6.835, 9.361, 7.827], [9.784, 8.94, 11.569], [0.756, 3.477, 8.92], [6.793, 7.977, 8.682], [0.389, 10.054, 5.293], [3.007, 0.001, 5.585], [6.334, 8.257, 13.155], [3.948, 2.685, 5.576], [2.799, 2.993, 7.923], [1.074, 7.456, 8.021], [0.328, 6.162, 5.255], [9.141, 1.09, 8.583], [9.542, 6.713, 6.133], [2.222, 9.713, 12.816], [3.537, 4.511, 7.349], [2.306, 3.103, 9.481], [6.219, 7.191, 14.374], [0.445, 4.802, 9.764], [3.166, 1.264, 7.74], [1.465, 8.93, 7.381], [1.0, 0.35, 10.822], [5.786, 2.402, 11.941], [2.218, 7.992, 5.056], [9.466, 0.881, 12.615], [6.385, 2.116, 16.875], [8.254, 5.712, 6.02], [5.632, 0.02, 10.585], [6.946, 0.243, 6.957], [2.46, 10.406, 11.395], [9.877, 8.851, 23.54], [2.873, 2.354, 21.971], [8.122, 4.758, 23.967], [8.125, 0.944, 22.452], [9.871, 2.356, 21.969], [4.624, 0.944, 22.455], [4.616, 5.174, 18.409], [8.116, 1.238, 20.412], [2.873, 7.601, 21.955], [1.125, 9.996, 23.972], [6.3, 3.564, 17.684], [8.128, 10.0, 23.973], [9.875, 5.074, 22.152], [6.375, 8.852, 23.544], [6.373, 10.328, 22.163], [1.126, 6.189, 22.435], [7.986, 6.932, 16.371], [10.218, 3.823, 18.175], [4.621, 9.999, 23.978], [9.958, 6.749, 14.538], [9.88, 7.602, 21.952], [2.875, 3.607, 23.553], [6.374, 3.61, 23.548], [8.123, 2.314, 23.924], [2.949, 2.637, 19.859], [9.873, 3.608, 23.551], [9.876, 10.328, 22.156], [8.259, 9.599, 16.346], [5.954, 7.398, 16.449], [9.726, 8.096, 16.127], [4.626, 2.312, 23.928], [6.337, 8.938, 18.017], [6.397, 7.791, 19.833], [1.125, 0.943, 22.451], [9.804, 2.59, 19.922], [10.151, 6.537, 18.16], [1.125, 7.553, 23.911], [9.922, 7.825, 19.804], [1.125, 4.752, 23.968], [1.157, 5.15, 18.757], [2.831, 4.145, 18.278], [4.581, 8.94, 19.917], [6.375, 5.075, 22.147], [8.127, 7.559, 23.906], [6.37, 2.354, 21.968], [2.876, 5.072, 22.154], [2.843, 7.97, 19.908], [8.125, 6.192, 22.433], [2.564, 9.255, 17.992], [4.626, 4.756, 23.969], [9.565, 1.248, 18.35], [2.874, 8.85, 23.543], [0.997, 1.241, 20.224], [8.15, 10.169, 18.25], [1.12, 2.309, 23.925], [6.351, 6.387, 18.388], [8.155, 8.977, 19.854], [4.173, 8.446, 16.279], [6.377, 7.605, 21.954], [3.282, 9.326, 10.444], [8.092, 3.735, 19.76], [1.116, 9.015, 20.06], [4.778, 3.712, 19.862], [2.785, 6.787, 18.066], [4.628, 7.558, 23.906], [10.05, 9.135, 18.055], [6.477, 2.523, 19.893], [2.875, 10.326, 22.159], [8.198, 6.529, 20.28], [4.68, 1.235, 20.279], [4.625, 6.191, 22.434], [1.041, 0.201, 18.383], [9.804, 2.494, 16.497], [1.152, 3.767, 20.216], [8.351, 0.176, 14.376], [3.04, 0.972, 14.76], [7.703, 1.823, 15.947], [6.67, 1.169, 18.284], [4.484, 6.397, 20.182], [8.274, 5.201, 17.972], [3.736, 5.828, 10.258], [0.855, 0.995, 16.544], [8.164, 5.641, 14.409], [4.585, 0.009, 18.272], [0.982, 7.982, 13.499], [10.041, 9.3, 14.557], [1.446, 6.33, 11.97], [3.491, 1.231, 11.348], [2.799, 1.309, 18.416], [8.773, 4.344, 15.976]]}, "structure_after_r2SCAN": {"cell_angstrom": [10.5, 10.5, 29.0], "elements": "O O Si O Si O Si O O O O Si O Si O O Si O O O O O O Si O O O O Si O O O Si Si Si O O Si O O Si O Si O O Si Si O O Si O Si Si O Si Si O O O O O O O O O O O Si O O Si Si Hf O O Hf O Hf Hf O O O O O O Hf O Hf O O O O O Hf Hf O Hf Hf O O Hf Hf O O Hf Hf Hf O O Hf O Hf O O O O O O Hf Hf O O O Hf O Hf O O O O O O O O O O O O Hf O O O Hf Hf Sm O Sm Rb O O O Sm Rb O Sm Sm Sm O O O O O", "tags": "111000110001001010101111110011110111101001001100010100001011100110110101222222112212222211212222122111211211212111222212121211211121111121121121111111111111111111", "positions_angstrom": [[7.767, 2.875, 10.226], [1.335, 6.588, 20.213], [0.575, 6.148, 10.646], [10.055, 2.446, 8.818], [4.059, 4.326, 5.868], [10.076, 6.903, 7.66], [2.89, 8.162, 16.847], [5.021, 5.929, 16.406], [9.13, 8.247, 5.782], [6.52, 6.773, 7.623], [8.006, 0.011, 5.714], [4.868, 9.11, 10.651], [5.602, 4.932, 5.802], [1.937, 6.441, 5.56], [1.184, 7.302, 9.607], [5.473, 0.71, 6.451], [6.975, 3.535, 11.558], [7.048, 4.171, 7.855], [7.612, 7.704, 12.223], [9.766, 10.467, 7.566], [9.0, 0.357, 9.993], [5.438, 8.044, 9.568], [6.655, 9.856, 13.518], [5.05, 1.541, 10.72], [5.3, 2.436, 9.306], [9.548, 6.441, 11.12], [3.003, 5.303, 5.022], [2.064, 6.485, 7.186], [10.03, 0.131, 11.228], [7.703, 4.124, 12.791], [1.305, 3.378, 7.324], [5.19, 1.629, 16.253], [3.913, 1.186, 6.295], [8.746, 7.832, 11.091], [6.599, 3.498, 9.256], [5.062, 8.36, 12.082], [1.682, 8.023, 15.814], [9.46, 9.825, 6.076], [6.196, 4.593, 10.458], [7.665, 1.368, 7.908], [1.809, 9.397, 5.818], [8.088, 7.939, 9.616], [6.841, 5.403, 6.8], [6.835, 9.361, 7.827], [9.838, 8.977, 11.488], [0.748, 3.484, 8.892], [6.793, 7.977, 8.682], [0.389, 10.054, 5.293], [3.007, 0.001, 5.585], [6.36, 8.365, 13.09], [3.948, 2.685, 5.576], [2.801, 2.993, 7.919], [1.074, 7.456, 8.021], [0.328, 6.162, 5.255], [9.141, 1.09, 8.583], [9.542, 6.713, 6.133], [2.291, 9.916, 12.734], [3.537, 4.511, 7.349], [2.294, 3.142, 9.466], [6.256, 7.326, 14.313], [0.392, 4.818, 9.698], [3.166, 1.264, 7.74], [1.465, 8.93, 7.381], [1.044, 0.344, 10.622], [5.821, 2.381, 11.89], [2.218, 7.992, 5.056], [9.663, 0.986, 12.497], [6.531, 2.306, 16.754], [8.254, 5.712, 6.02], [5.657, 0.034, 10.518], [6.946, 0.243, 6.957], [2.492, 10.49, 11.269], [10.03, 8.968, 23.446], [3.026, 2.47, 21.877], [8.275, 4.874, 23.872], [8.279, 1.06, 22.357], [10.024, 2.473, 21.874], [4.777, 1.06, 22.36], [4.761, 5.307, 18.324], [8.265, 1.314, 20.28], [3.027, 7.718, 21.861], [1.278, 10.112, 23.878], [6.411, 3.74, 17.574], [8.281, 10.117, 23.878], [10.028, 5.191, 22.058], [6.529, 8.969, 23.45], [6.527, 10.445, 22.068], [1.28, 6.306, 22.34], [8.113, 7.136, 16.268], [10.393, 3.954, 18.082], [4.775, 10.116, 23.883], [10.147, 6.824, 14.539], [10.033, 7.719, 21.858], [3.029, 3.724, 23.459], [6.528, 3.727, 23.454], [8.276, 2.431, 23.83], [3.108, 2.775, 19.776], [10.026, 3.725, 23.456], [10.03, 10.445, 22.062], [8.447, 9.809, 16.306], [6.086, 7.555, 16.4], [9.861, 8.25, 16.083], [4.78, 2.429, 23.834], [6.554, 9.092, 17.945], [6.552, 7.951, 19.76], [1.278, 1.059, 22.356], [9.976, 2.718, 19.831], [10.347, 6.699, 18.053], [1.278, 7.67, 23.816], [10.086, 7.961, 19.732], [1.278, 4.868, 23.874], [1.318, 5.282, 18.673], [2.985, 4.282, 18.191], [4.737, 9.054, 19.819], [6.528, 5.192, 22.052], [8.281, 7.676, 23.812], [6.523, 2.471, 21.874], [3.03, 5.189, 22.06], [2.996, 8.094, 19.843], [8.279, 6.309, 22.338], [2.663, 9.365, 17.945], [4.78, 4.873, 23.874], [9.756, 1.401, 18.24], [3.028, 8.967, 23.448], [1.145, 1.367, 20.146], [8.312, 10.339, 18.241], [1.274, 2.426, 23.831], [6.448, 6.569, 18.301], [8.314, 9.108, 19.817], [4.33, 8.648, 16.275], [6.53, 7.722, 21.86], [3.301, 9.359, 10.365], [8.244, 3.822, 19.694], [1.266, 9.14, 20.015], [4.94, 3.845, 19.768], [2.955, 6.914, 17.978], [4.782, 7.675, 23.812], [10.181, 9.275, 18.013], [6.615, 2.635, 19.811], [3.028, 10.443, 22.065], [8.359, 6.646, 20.162], [4.835, 1.366, 20.172], [4.779, 6.308, 22.339], [1.185, 0.332, 18.296], [10.036, 2.627, 16.321], [1.302, 3.904, 20.135], [8.426, 0.328, 14.271], [3.177, 1.323, 14.549], [7.844, 2.026, 15.831], [6.831, 1.352, 18.143], [4.618, 6.51, 20.107], [8.41, 5.345, 17.92], [3.782, 5.791, 10.282], [1.068, 0.993, 16.425], [8.268, 5.776, 14.271], [4.718, 0.133, 18.076], [1.192, 8.024, 13.474], [10.134, 9.358, 14.444], [1.522, 6.217, 11.91], [3.507, 1.311, 11.184], [2.915, 1.482, 18.32], [8.904, 4.504, 15.864]]}, "notes_on_the_results": {"known_limit": "Where our DFT code holds a lanthanide's 4f shell in the core, it uses pslibrary's PAW files with an added f projector. That projector was set by agreement with VASP, so a repeat in VASP isn't wholly independent. "}, "run_times": ["melt and quench of 2 cells with the learned potential PET-MAD, 64 runs (162 atoms): 2,104 to 6,999 s each on 4 vCPUs (AMD EPYC, Intel Xeon).", "r²SCAN relaxation in our DFT code, 127 runs (162 atoms): 196 to 1,359 s each on 16 vCPUs (AMD EPYC, Intel Xeon).", "HSE06 single point in our DFT code, 4 runs (162 atoms): 490 to 1,117 s each on 16 vCPUs (AMD EPYC, Intel Xeon)."]}